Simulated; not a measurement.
{"formula": "K3NaSn3Se8", "space_group": "P4/nbm", "property": "the band gap in the modified Becke–Johnson potential, a semilocal stand-in for a hybrid", "method": {"name": "the mBJ potential, starting from the crystal as relaxed in r²SCAN+rVV10", "program": "VASP 6.6.1", "run_in": "mBJ", "in_general": "Tran and Blaha's potential (2009) is made for gaps. It is self-consistent on the ground state's structure and magnetic order, without spin–orbit coupling. In our tests against measured gaps, it erred by 0.2 eV without bias for 29 common s–p semiconductors, where r²SCAN was 0.55 too low. mBJ averaged 0.7 too low for wide-gap insulators, 0.4 for empty d shells and 1.3 for copper(I). Open d shells can be far off. VASP gives the potential and its levels, and our own scripts find the band edges.", "caveats": ["The authors of mBJ fitted its two parameters to the measured band gaps of 23 solids, and this crystal may have been among them."]}, "values": {"band_gap_in_mBJ_in_eV": 2.25, "excess_of_the_least_direct_gap_over_the_band_gap_in_mBJ_in_eV": 0}, "structure": {"origin_choice": 2, "cell": {"a": 8.1, "c": 13.712}, "sites": [["K", "2a", 0.25, 0.25, 0], ["K", "4g", 0.25, 0.25, 0.2743], ["Na", "2c", 0.75, 0.25, 0], ["Sn", "2d", 0.75, 0.25, 0.5], ["Sn", "4h", 0.75, 0.25, 0.2445], ["Se", "8m", 0.0671, 0.9329, 0.145], ["Se", "8m", 0.0837, 0.9163, 0.6232]], "relaxed_in": "r²SCAN+rVV10", "starting_structure": "a measured one from the Crystallography Open Database"}, "notes_on_the_results": {"notes": ["Band gap in mBJ, by VASP, on the structure that r²SCAN+rVV10 gave: 2.25 eV, direct, at Γ.", "The potential's strength c, which follows from the cell's mean of |∇ρ|/ρ, is 1.28. Becke and Johnson's own potential has c = 1.", "Band gap in r²SCAN+rVV10 itself, by our DFT code in the ground state: 1.84 eV, direct, at Γ."]}, "run_times": {"this_calculation": ["VASP, mBJ ground state and band-edge search (30 atoms, 18 k-points): 44 min on 16 vCPUs (AMD EPYC)."]}}